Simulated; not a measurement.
{"film": "amorphous InGaZnO₄", "defect": "one added H", "series": "Added H atoms in amorphous InGaZnO₄, from site to site", "method": "Plane-wave PAW DFT in our DFT code, at the one k-point (¼, ¼, ¼) and at the film's own fixed lattice. r²SCAN found the structures, with the middle of a smooth cutoff at 330 eV in the searches and then at 540 eV. HSE06, DD-PBE0 and HISS are single points at those structures, at 510 eV. DD-PBE0 has 1/ε∞ = 0.276 of exact exchange, by the film's calculated ε∞, and HISS is a double range-separated hybrid. An even number of electrons was relaxed without spin, and then tested for a lower magnetic state in r²SCAN, but in the hybrids only at saddles with a narrow gap. \"HSE06, relaxed\" is no single point, but has each structure converged again in HSE06. At each charge DFT relaxed starting structures about the site, and for a full shell that stayed there a learned potential proposed more. The lowest form at the site was taken, which needn't be the lowest in the cell. Where hops were searched, it then settled, step by step, into any lower minimum that it reaches with its electrons kept, either over less than 0.2 eV or, if that minimum is no hop away, by a way no higher than its lowest hop. Values are for the settled form unless they say otherwise. H was searched throughout one sphere, of radius 3.5 Å about an O, so its forms lie at different places. At +1 it's a hydroxyl. At −1 it was searched as H⁻ on metal, and separately as a hydroxyl beside two electrons that metals trap within 4.2 Å of the H, and a level takes the lower of those in each method unless it says otherwise. That second search mostly began by drawing two metals together as the O between them made way. It had no learned potential, hops or settling, so how fast its form arises is unknown, and charge 0 wasn't started from it. A hop moves an O or H by over 1.5 Å to another site, or changes what an H is bonded to. It keeps any trapped electrons at every minimum and saddle on its way, and in r²SCAN has a barrier back of at least 0.15 eV. Its barrier is r²SCAN's highest saddle over the start, with no zero-point energy or correction for images. Where it has several, those within 0.1 eV of that one were tested too, and some lower ones, as where its prefactor is large. Its rate adds the waiting time over any of them that lengthens the wait by a quarter or more in some method. An untested one may still be the slowest. A rate is along that one way, and counts no time in any minimum but the start. A hop's end may fall further. A single hop may be undone, so these aren't the activation energies of diffusion. Climbing-image nudged elastic bands (NEBs) ran towards the likeliest neighbouring minima. A saddle was sought at each hump, and any that converged was relaxed down both sides, until saddles, or NEBs with no hump, joined the two ends, or a few rounds had run. The lowest hops found are given, with each sort of end in turn. Rates are from harmonic transition-state theory with quantum modes and no thermal expansion, times Skodje and Truhlar's tunnelling factor for a parabolic barrier. A prefactor is one saddle's rate divided by exp(−barrier/kT), so it includes the zero-point energy, which the barrier leaves out. Every method's rate has r²SCAN's prefactor, in which any other mode within 15 cm⁻¹ of zero counts as 15. The modes are the whole cell's, at the lower cutoff. Structures and charges are r²SCAN's. In, Ga and Zn count as bonded to O within 2.65, 2.35 and 2.5 Å, and to H within 2.45, 2.2 and 2.25. A bond to O is broken or made if it passes that by 0.15 Å on both sides. Coordinates are in Å from the O, the vacant site, the H or the middle of two H.", "film's_making": "The film is modelled by 8 cubic, periodic and stoichiometric cells of 168 atoms, with no surface and no hydrogen of their own. A learned potential cooled each from a melt, at 10 K/ps from 1,900 to 700 K, at no pressure. r²SCAN relaxed the cells to zero pressure, though a cube keeps a shear stress of about 1 GPa, and aged them: it put a vacancy (neutral, and +2) or a proton at each O, or a hydride beside each metal atom, relaxed, undid that and relaxed again, and kept any form that was over 0.04 eV lower with no O–O or metal–metal bond. A wider search can still find lower ones. A sputtered or ALD film isn't made so, and its structure may differ.", "known_errors": "At 34 sites r²SCAN's search was repeated with twice the effort and another seed. Of their 50 lowest barriers, 37 stayed within 0.05 eV. The rest moved by a median of 24%, and three several-fold, mostly as the defect began in another form. At the full cutoff and with opposite finite differences, 12 hops' r²SCAN prefactors moved by 0.08 of a decade (root mean square; 20%), but the harmonic approximation itself wasn't tested. Converged again in cells eight times as large, in r²SCAN at the lower cutoff, 61 barriers moved by 0.10 eV (root mean square; 12% of their mean), and most where the defect rearranges the film widely. Nine more had saddles whose filled level lay over r²SCAN's conduction edge or within 0.3 eV of it, and at least four of those ionised. Even with their electrons kept at the defect, the nine fell by 25% on average (17% in HSE06 at those structures), and two by over 75%. At the same structures, 31 r²SCAN barriers differed in VASP by 0.05 eV (root mean square; 6%). Against the RPA at the same structures, 36 barriers of defects with H were on average 12% lower in r²SCAN, and 7 to 8% in HSE06 and DD-PBE0, while HISS's scattered by 12%. For 24 of bare vacancies, the root mean square difference was 5% in HSE06 and DD-PBE0, 10% in r²SCAN and 14% in HISS. ", "lab_check": "We found no measurement of single hops in a film, or of H⁻'s, so only H⁺'s long-range diffusion was tested. For H⁺ in crystalline In₂O₃, HSE06's diffusivity at 450 °C was 6 times the measured one, within our bar of 30 times, but its activation energy was 44% (0.21 eV) too high, which misses our bar of 25%. In amorphous InGaZnO₄, HSE06's diffusivity (a geometric mean of eight cells) was off from four measured ones by a factor of 12 (from the logarithms' root mean square), within the bar of 30, being about 12 times too low at 100 °C and 19 times too high at 400. Its activation energy was 54% (0.44 eV) over the slope through those four, which misses the bar of 25%, and the other methods' were 46 to 68% over. The search was widened after the first comparison, in which HSE06 had a factor of 14 and 61%. The four are from one study, by way of a later paper's figure, of films rich in H whose ratio we took to be 1:1:1, and don't lie on one line: deuterium's slope up to 200 °C is 0.89 eV, and H's from 300 °C is 1.29. In crystalline ZnO, where we set no bar as measured slopes disagree, HSE06's diffusivity at 300 °C was about 85 times two measured ones, which traps may lower. Models of films' anneals and transistors' drift that were built on like calculations have missed their tests against measurements.", "cell": {"atoms": "In24 Ga24 Zn24 O96", "side_Å": 12.75, "film's_density_g/cm³": 5.84}, "site": "cell 6, site 132, an O that was chosen at random, apart from its cell's others", "charges": [{"charge": "+1", "start": {"hydrogen_is": "a hydroxyl", "hydrogen": [{"nearest_O_Å": 0.971, "next_O_Å": 2.13, "between_those_O_Å": 2.72, "nearest_O's_metals": "Ga at 1.89 Å (4 O), Zn at 2.01 Å (5 O)", "Bader_charge_e": 0.58}]}, "search": "18 relaxations at neighbouring places, 30 NEBs and 37 saddles", "hops": [{"hop": "the proton moves to another O", "saddles_on_the_way": 1, "H_moves_Å": [1.91], "film's_change": {"furthest_move": "Ga by 0.35 Å", "bonds_made": "1 Ga–O"}, "saddle": {"its_unstable_mode_moves_most": "H", "hydrogen": [{"nearest_O_Å": 1.195, "next_O_Å": 1.25, "between_those_O_Å": 2.39, "nearest_O's_metals": "Ga at 1.89 Å (4 O), Zn at 2.08 Å (5 O), Ga at 2.25 Å (5 O)", "Bader_charge_e": 0.61}], "atoms_within_3.5_Å_of_the_moving_H_xyz": "H 0.00 0.00 0.00; O 0.10 -1.07 -0.52; O -0.52 0.84 0.78; Zn -1.38 -1.02 0.94; In -0.54 2.54 -0.58; Ga 2.16 -1.64 0.19; Ga -0.69 -1.67 -2.13; O 2.74 -0.09 -0.71; O 0.03 1.74 -2.44; O 1.41 2.73 0.21; O 1.22 -2.34 1.63; In -0.49 1.34 2.86; In 1.63 0.49 -2.71; O -3.20 -0.31 0.21; O -1.01 -0.85 3.00", "imaginary_wavenumber_cm⁻¹": 990}, "end": {"hydrogen_is": "a hydroxyl", "hydrogen": [{"nearest_O_Å": 0.974, "next_O_Å": 1.99, "between_those_O_Å": 2.6, "nearest_O's_metals": "Zn at 2.06 Å (5 O), In at 2.16 Å (5 O), In at 2.30 Å (6 O)", "Bader_charge_e": 0.59}]}, "end_over_the_start_eV": {"r²SCAN": -0.32, "HSE06": -0.32, "DD-PBE0": -0.31, "HISS": -0.26, "HSE06, relaxed": -0.32}, "barrier_eV": {"r²SCAN": 0.28, "HSE06": 0.31, "DD-PBE0": 0.33, "HISS": 0.44, "HSE06, relaxed": 0.3}, "barrier's_range_across_methods": {"eV": 0.16, "percent_of_their_mean": 48}, "repeats": [{"method": "r²SCAN in VASP 6.6.1, with its usual PAW potentials (In_d, Ga_d, Zn, O and H), at 600 eV and at the same k-point and structures. Where a filled level lies within 0.5 eV of the conduction edge, the lower of a singlet and a triplet is taken. A charged cell's PBEsol start warns of BRMIX, as it begins from neutral atoms.", "barrier_eV": 0.2}], "zero-point_change_eV": -0.15, "rates": {"100 °C": {"prefactor_THz": 900.0, "log10_of_the_rate_per_second": {"r²SCAN": 11.2, "HSE06": 10.8, "DD-PBE0": 10.5, "HISS": 9.0, "HSE06, relaxed": 10.9}, "range_in_decades": 2.2, "H's_rate_over_D's": 4.9}, "250 °C": {"prefactor_THz": 210.0, "log10_of_the_rate_per_second": {"r²SCAN": 11.7, "HSE06": 11.4, "DD-PBE0": 11.1, "HISS": 10.1, "HSE06, relaxed": 11.4}, "range_in_decades": 1.5, "H's_rate_over_D's": 3.1}, "400 °C": {"prefactor_THz": 100.0, "log10_of_the_rate_per_second": {"r²SCAN": 11.9, "HSE06": 11.7, "DD-PBE0": 11.5, "HISS": 10.7, "HSE06, relaxed": 11.7}, "range_in_decades": 1.2, "H's_rate_over_D's": 2.5}}}, {"hop": "the proton moves to another O", "saddles_on_the_way": 1, "H_moves_Å": [1.6], "film's_change": {"furthest_move": "O by 0.69 Å", "move_over_0.5_Å": "2 O", "bonds_made": "1 Ga–O"}, "saddle": {"its_unstable_mode_moves_most": "H", "hydrogen": [{"nearest_O_Å": 1.106, "next_O_Å": 1.37, "between_those_O_Å": 2.43, "nearest_O's_metals": "Ga at 1.87 Å (4 O), In at 2.34 Å (6 O)", "Bader_charge_e": 0.61}], "atoms_within_3.5_Å_of_the_moving_H_xyz": "H 0.00 0.00 0.00; O 1.07 0.29 0.01; O -1.08 -0.85 -0.06; Ga 1.38 -1.33 0.88; In 0.63 0.99 -2.19; Zn -2.24 -0.33 1.35; O -1.68 1.51 1.51; Ga -1.70 -1.32 -1.70; O -0.12 -0.95 -2.61; O 0.33 -1.90 2.26; O -0.95 2.24 -1.85; O 1.48 -2.76 -0.31; In -1.50 3.00 0.04; Zn 1.46 -2.09 -2.19; O 0.46 3.27 0.80", "imaginary_wavenumber_cm⁻¹": 321}, "end": {"hydrogen_is": "a hydroxyl", "hydrogen": [{"nearest_O_Å": 0.994, "next_O_Å": 1.91, "between_those_O_Å": 2.9, "nearest_O's_metals": "Ga at 1.90 Å (5 O), In at 2.50 Å (6 O)", "Bader_charge_e": 0.62}]}, "end_over_the_start_eV": {"r²SCAN": 0.05, "HSE06": 0.07, "DD-PBE0": 0.08, "HISS": 0.14, "HSE06, relaxed": 0.01}, "barrier_eV": {"r²SCAN": 0.53, "HSE06": 0.51, "DD-PBE0": 0.52, "HISS": 0.54, "HSE06, relaxed": 0.5}, "barrier's_range_across_methods": {"eV": 0.04, "percent_of_their_mean": 7}, "zero-point_change_eV": -0.09, "rates": {"100 °C": {"prefactor_THz": 570.0, "log10_of_the_rate_per_second": {"r²SCAN": 7.6, "HSE06": 7.9, "DD-PBE0": 7.7, "HISS": 7.5, "HSE06, relaxed": 8.0}, "range_in_decades": 0.5, "H's_rate_over_D's": 2.6}, "250 °C": {"prefactor_THz": 270.0, "log10_of_the_rate_per_second": {"r²SCAN": 9.3, "HSE06": 9.5, "DD-PBE0": 9.4, "HISS": 9.2, "HSE06, relaxed": 9.6}, "range_in_decades": 0.3, "H's_rate_over_D's": 2.1}, "400 °C": {"prefactor_THz": 180.0, "log10_of_the_rate_per_second": {"r²SCAN": 10.3, "HSE06": 10.4, "DD-PBE0": 10.4, "HISS": 10.2, "HSE06, relaxed": 10.5}, "range_in_decades": 0.3, "H's_rate_over_D's": 1.8}}}, {"hop": "the proton moves to another O", "saddles_on_the_way": 1, "H_moves_Å": [2.5], "film's_change": {"furthest_move": "Ga by 0.38 Å", "bonds_made": "1 Ga–O"}, "saddle": {"its_unstable_mode_moves_most": "H", "hydrogen": [{"nearest_O_Å": 1.217, "next_O_Å": 1.25, "between_those_O_Å": 2.45, "nearest_O's_metals": "In at 2.05 Å (6 O), In at 2.09 Å (6 O)", "Bader_charge_e": 0.6}], "atoms_within_3.5_Å_of_the_moving_H_xyz": "H 0.00 0.00 0.00; O 0.04 1.01 -0.67; O 0.04 -1.15 0.48; Ga -0.57 -1.94 -1.07; In 1.82 0.37 -1.47; Zn -1.07 -0.92 2.04; O -0.57 0.92 2.28; In -0.39 2.43 0.80; O 1.03 -1.58 -1.94; O -2.08 -1.12 -1.68; O 2.92 -0.17 0.57; Ga 2.44 -1.72 1.48; O -3.03 -0.33 1.39; O 1.57 2.69 1.52", "imaginary_wavenumber_cm⁻¹": 856}, "end": {"hydrogen_is": "a hydroxyl", "hydrogen": [{"nearest_O_Å": 0.977, "next_O_Å": 2.08, "between_those_O_Å": 3.03, "nearest_O's_metals": "In at 2.16 Å (6 O), In at 2.22 Å (6 O), Zn at 2.43 Å (5 O)", "Bader_charge_e": 0.59}]}, "end_over_the_start_eV": {"r²SCAN": 0.15, "HSE06": 0.2, "DD-PBE0": 0.22, "HISS": 0.3, "HSE06, relaxed": 0.2}, "barrier_eV": {"r²SCAN": 0.69, "HSE06": 0.71, "DD-PBE0": 0.73, "HISS": 0.8, "HSE06, relaxed": 0.71}, "barrier's_range_across_methods": {"eV": 0.11, "percent_of_their_mean": 15}, "zero-point_change_eV": -0.12, "rates": {"100 °C": {"prefactor_THz": 320.0, "log10_of_the_rate_per_second": {"r²SCAN": 5.2, "HSE06": 4.9, "DD-PBE0": 4.7, "HISS": 3.7, "HSE06, relaxed": 5.0}, "range_in_decades": 1.5, "H's_rate_over_D's": 4.5}, "250 °C": {"prefactor_THz": 97.0, "log10_of_the_rate_per_second": {"r²SCAN": 7.3, "HSE06": 7.2, "DD-PBE0": 7.0, "HISS": 6.3, "HSE06, relaxed": 7.2}, "range_in_decades": 1.0, "H's_rate_over_D's": 2.9}, "400 °C": {"prefactor_THz": 52.0, "log10_of_the_rate_per_second": {"r²SCAN": 8.5, "HSE06": 8.4, "DD-PBE0": 8.3, "HISS": 7.7, "HSE06, relaxed": 8.4}, "range_in_decades": 0.8, "H's_rate_over_D's": 2.4}}}]}, {"charge": "−1", "start": {"hydrogen_is": "H on metal", "hydrogen": [{"nearest_O_Å": 2.397, "its_metals": "Zn at 1.68 Å (4 O), Zn at 1.79 Å (4 O), In at 2.16 Å (5 O)", "Bader_charge_e": -0.47}]}, "search": "22 relaxations at neighbouring places, 11 NEBs and 16 saddles", "ionising": "It can give electrons to the conduction band, as it becomes a hydroxyl. In r²SCAN the lowest such way found has its top 1.46 eV over the start. That is only an upper bound, and has no rate, since the band lies well over its true edge at this k-point.", "hops": [{"hop": "H moves among the metals", "saddles_on_the_way": 1, "H_moves_Å": [2.76], "film's_change": {"furthest_move": "O by 1.25 Å", "move_over_0.5_Å": "2 O", "bonds_broken": "1 Ga–O and 1 Zn–O", "bonds_made": "2 In–O and 1 Ga–O"}, "saddle": {"its_unstable_mode_moves_most": "H", "hydrogen": [{"nearest_O_Å": 2.252, "its_metals": "Ga at 1.60 Å (4 O)", "Bader_charge_e": -0.43}], "atoms_within_3.5_Å_of_the_moving_H_xyz": "H 0.00 0.00 0.00; Ga 1.08 0.20 1.17; O -0.49 1.08 -1.91; Zn -1.72 -0.43 -1.45; Zn 1.19 -0.08 -1.96; O -2.00 -1.09 0.39; O 2.00 1.08 -0.60; O 1.41 -1.70 1.04; O -0.38 0.33 2.44; Ga 0.51 2.41 -0.95; Zn -0.53 -2.41 0.98; Ga -2.36 0.53 1.36; O -1.74 2.09 0.57; O 1.47 -1.94 -2.14; O 2.36 1.07 2.29", "imaginary_wavenumber_cm⁻¹": 90}, "end": {"hydrogen_is": "H on metal", "hydrogen": [{"nearest_O_Å": 2.343, "its_metals": "Ga at 1.54 Å (3 O), Ga at 1.92 Å (5 O)", "Bader_charge_e": -0.43}]}, "end_over_the_start_eV": {"r²SCAN": 0.59, "HSE06": 0.55, "DD-PBE0": 0.54, "HISS": 0.48, "HSE06, relaxed": 0.55}, "barrier_eV": {"r²SCAN": 0.91, "HSE06": 0.94, "DD-PBE0": 0.96, "HISS": 1.04, "HSE06, relaxed": 0.94}, "barrier's_range_across_methods": {"eV": 0.13, "percent_of_their_mean": 14}, "repeats": [{"method": "r²SCAN in VASP 6.6.1, with its usual PAW potentials (In_d, Ga_d, Zn, O and H), at 600 eV and at the same k-point and structures. Where a filled level lies within 0.5 eV of the conduction edge, the lower of a singlet and a triplet is taken. A charged cell's PBEsol start warns of BRMIX, as it begins from neutral atoms.", "barrier_eV": 0.88}], "zero-point_change_eV": -0.04, "rates": {"100 °C": {"prefactor_THz": 45.0, "log10_of_the_rate_per_second": {"r²SCAN": 1.4, "HSE06": 1.0, "DD-PBE0": 0.7, "HISS": -0.4, "HSE06, relaxed": 1.0}, "range_in_decades": 1.8, "H's_rate_over_D's": 1.0}, "250 °C": {"prefactor_THz": 42.0, "log10_of_the_rate_per_second": {"r²SCAN": 4.9, "HSE06": 4.6, "DD-PBE0": 4.4, "HISS": 3.6, "HSE06, relaxed": 4.6}, "range_in_decades": 1.3, "H's_rate_over_D's": 1.0}, "400 °C": {"prefactor_THz": 41.0, "log10_of_the_rate_per_second": {"r²SCAN": 6.8, "HSE06": 6.6, "DD-PBE0": 6.4, "HISS": 5.8, "HSE06, relaxed": 6.6}, "range_in_decades": 1.0, "H's_rate_over_D's": 1.0}}}, {"hop": "H moves among the metals", "saddles_on_the_way": 1, "H_moves_Å": [3.77], "film's_change": {"furthest_move": "O by 0.42 Å"}, "saddle": {"its_unstable_mode_moves_most": "H", "hydrogen": [{"nearest_O_Å": 2.102, "its_metals": "In at 1.69 Å (4 O), In at 2.34 Å (5 O)", "Bader_charge_e": -0.32}], "atoms_within_3.5_Å_of_the_moving_H_xyz": "H 0.00 0.00 0.00; In -1.48 -0.50 -0.65; O 1.44 1.45 -0.50; In 1.78 0.65 1.37; O 1.55 -1.47 1.48; O -1.67 -1.20 1.65; Zn 0.14 2.69 -0.03; O -0.84 0.52 -2.80; Zn 1.02 1.38 -2.50; O 0.27 1.04 2.90; O 2.63 -1.40 -1.24; O -1.48 -2.07 -1.99; O -3.20 0.58 -0.61; Zn 1.86 -2.74 -0.14; Zn -1.62 0.25 2.98; In -0.11 -2.56 2.31", "imaginary_wavenumber_cm⁻¹": 273}, "end": {"hydrogen_is": "H on metal", "hydrogen": [{"nearest_O_Å": 2.367, "its_metals": "Zn at 1.72 Å (4 O), In at 1.86 Å (5 O)", "Bader_charge_e": -0.43}]}, "end_over_the_start_eV": {"r²SCAN": 0.17, "HSE06": 0.13, "DD-PBE0": 0.12, "HISS": 0.07, "HSE06, relaxed": 0.12}, "barrier_eV": {"r²SCAN": 1.03, "HSE06": 0.93, "DD-PBE0": 0.92, "HISS": 0.87, "HSE06, relaxed": 0.93}, "barrier's_range_across_methods": {"eV": 0.17, "percent_of_their_mean": 18}, "zero-point_change_eV": -0.03, "rates": {"100 °C": {"prefactor_THz": 120.0, "log10_of_the_rate_per_second": {"r²SCAN": 0.2, "HSE06": 1.5, "DD-PBE0": 1.6, "HISS": 2.4, "HSE06, relaxed": 1.6}, "range_in_decades": 2.2, "H's_rate_over_D's": 1.6}, "250 °C": {"prefactor_THz": 130.0, "log10_of_the_rate_per_second": {"r²SCAN": 4.2, "HSE06": 5.1, "DD-PBE0": 5.2, "HISS": 5.8, "HSE06, relaxed": 5.2}, "range_in_decades": 1.6, "H's_rate_over_D's": 1.4}, "400 °C": {"prefactor_THz": 130.0, "log10_of_the_rate_per_second": {"r²SCAN": 6.4, "HSE06": 7.1, "DD-PBE0": 7.2, "HISS": 7.6, "HSE06, relaxed": 7.2}, "range_in_decades": 1.2, "H's_rate_over_D's": 1.4}}}]}], "note_on_the_runs": "A run of rough relaxations has up to four, with the time of all and the steps of the longest.", "run_times": ["rough r²SCAN relaxations of a search, in our DFT code (169 atoms): 340 s on 4 vCPUs (AMD EPYC).", "rough r²SCAN relaxations of a search, in our DFT code, 11 runs (169 atoms): 86 to 467 s each on 8 vCPUs (AMD EPYC).", "rough r²SCAN bands, with their saddles and descents, in our DFT code, 41 runs (169 atoms): 141 to 2,392 s each on 8 vCPUs (AMD EPYC).", "r²SCAN saddle search and single point, in our DFT code, 6 runs (169 atoms): 202 to 961 s each on 8 vCPUs (AMD EPYC, Intel Xeon).", "single points in HSE06, DD-PBE0, HISS, with the search for lower states, in our DFT code, 9 runs (169 atoms): 37 to 57 s each on one H200.", "HSE06 saddle search and single point, in our DFT code, 5 runs (169 atoms): 30 to 31 s each on one H200.", "r²SCAN relaxation and single point, in our DFT code, 5 runs (169 atoms): 178 to 733 s each on 8 vCPUs (AMD EPYC, Intel Xeon).", "HSE06 relaxation and single point, in our DFT code, 5 runs (169 atoms): 21 to 25 s each on one H200.", "the whole cell's rough r²SCAN force constants, by finite differences, in our DFT code, 7 runs (169 atoms): 164 to 211 s each on one H200.", "single points in HSE06, DD-PBE0, HISS, with the search for lower states, in our DFT code (169 atoms): 42 s on one H100."]}